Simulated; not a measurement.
{"material": "A free film of body-centred tetragonal (P4₂/mnm) AlN with (100) faces, 8 layers of cations thick, at its crystal's own lattice, bare", "series": ["A free film of body-centred tetragonal (P4₂/mnm) AlN with (100) faces, at its crystal's own lattice, bare. What changes is the thickness.", "A free film of a compound in the phase body-centred tetragonal (P4₂/mnm) with (100) faces, 8 layers of cations thick, at its crystal's own lattice, bare. What changes is the compound."], "method": "Plane-wave PAW DFT in VASP 6.6.1, with static nuclei and a 600 eV cutoff, on a neutral periodic film of Al16N16 with 14 Å of vacuum and a dipole correction. It was cut from the crystal's r²SCAN+rVV10 structure (indexed on a cell of 5.274, 5.274 and 3.097 Å at 90.0°, 90.0° and 90.0°), with a face of 3.097 × 5.274 Å at 90.0°. Energies are on a 4×2 k-mesh that is shifted off Γ. Levels are on a 4×4 one with Γ, which can miss a band's edge, and so are HSE06's energies, as differences from r²SCAN+rVV10's. One-shot HSE06 is HSE06's energy and levels on r²SCAN+rVV10's orbitals, without self-consistency. There is no vibrational energy, substrate or electrode. The learned potential PET-MAD, with an electrostatic term of ours, relaxed 285 arrangements of a face on 2 cuts of the crystal, with the inside held, and then 25 whole films. With its steps, r²SCAN+rVV10 relaxed 1 structure. No larger cell was searched, and no other phase unless the film fell into it. Every atom was free, with no symmetry. The other functionals' values are single points on that structure and on its crystal's. By our own marks, a film keeps its phase if at most a twentieth of its middle layers' bonds break, as few are new, and as vectors they lie within 0.35 Å of the crystal's on average. A bond that moves by over 1.2 Å counts as broken.", "known_errors": ["r²SCAN+rVV10's bare surface energies, as means over Wulff shapes, against 17 measured on oxides, nearly all by calorimetry on powders: 28% off on average (our mark is 25%), and 7 are too large in size; the changes between them are 79% off (mark 50%), and 37 of 49 go the right way. This missed our marks. The measurements disagree too: monoclinic ZrO2 has 3.45 J/m² by its heat of solution (Radha et al., 2009), and 1.93 by that of adsorbing water (Drazin and Castro, 2015).", "r²SCAN+rVV10's shifts of the outer atoms, against 18 from diffraction on TiO2, Al2O3, MgO and ZnO: 64% off on average (our mark is 40%), and 12 are too large in size; 16 of 18 have the right sign. This missed our marks.", "The crystals' ionisation energies in HSE06, one-shot or self-consistent, against 9 from photoemission on oxides and GaN: 7% off on average (our mark is 10%), and 3 are too large in size; the changes between them are 71% off (mark 50%), and 24 of 27 go the right way. This missed our marks.", "A search with twice the effort, from another seed, found a lower form, by over 0.02 J/m², in 0 of 40 bare films that keep their phase. The largest gain was 0.00 J/m², or 0% of their mean surface energy.", "The records give the forms so found, but a film with no such start may have missed as much.", "In PBEsol, Quantum ESPRESSO's energies for each area differ from VASP's by 1.1% on average, in 82 of our bare films.", "On average over the 39 of our bare AlN films that had both, one-shot HSE06 differs from self-consistent HSE06 by 0.2% in the energy for each area, +0.12 eV (+1.9%) in the ionisation energy and +0.01 eV (+0.3%) in the gap."], "thickness_at_the_crystal's_density_nm": 2.11, "r²SCAN+rVV10_phase": "Of the 40 bonds that its middle has as cut, it has broken 0, and it has made 0 new. As vectors they lie 0.02 Å from the crystal's. The coordination there is 4.0. So it keeps its phase.", "energies": {"about": "The film's energy over that of its crystal, for the area of its two faces, so it's their mean.", "surface_energy_J_per_m2": {"r²SCAN+rVV10": 1.938, "r²SCAN": 1.76, "PBEsol": 1.696, "LDA": 1.78, "one-shot HSE06": 1.669, "spread_as_percent_of_the_main_value": 14}, "the_compound's_usual_phase": "wurtzite (P6₃mc)", "the_film's_energy_over_that_phase's_crystal_meV_per_cation": {"r²SCAN+rVV10": 318.5, "r²SCAN": 287.9, "PBEsol": 292.9, "LDA": 307.9, "one-shot HSE06": 279.4}, "its_own_crystal's_part_of_that_meV_per_cation": {"r²SCAN+rVV10": 71.5, "r²SCAN": 63.7, "PBEsol": 76.8, "LDA": 81.2, "one-shot HSE06": 66.6}}, "r²SCAN+rVV10_stress": {"about": "The film's stress beyond its crystal's, as the mean of its two faces. It's positive where a face would shrink, and x is along the cell's first axis.", "surface_stress_N_per_m": {"xx": -2.59, "yy": -2.95, "xy": 0.0}}, "levels_eV": {"the_top's_vacuum_over_the_bottom's": {"r²SCAN+rVV10": 0.0, "r²SCAN": 0.0, "PBEsol": 0.0, "LDA": 0.0}, "about_the_edges": "Against the vacuum beside each face. The film's own edges are its last filled and first empty levels, wherever in the film they lie. The crystal's edges are those of the bulk, placed by the mean potential at the middle layers' cations, so they leave out surface states and confinement.", "the_film's_own_edges": {"r²SCAN+rVV10": {"top": {"ionisation_energy": 5.86, "electron_affinity": 2.09}, "bottom": {"ionisation_energy": 5.86, "electron_affinity": 2.09}, "gap": 3.78}, "one-shot HSE06": {"top": {"ionisation_energy": 6.43, "electron_affinity": 1.95}, "bottom": {"ionisation_energy": 6.43, "electron_affinity": 1.95}, "gap": 4.47}}, "the_crystal's_edges": {"r²SCAN+rVV10": {"top": {"ionisation_energy": 6.22, "electron_affinity": 1.72}, "bottom": {"ionisation_energy": 6.22, "electron_affinity": 1.72}, "gap": 4.5}, "one-shot HSE06": {"top": {"ionisation_energy": 6.78, "electron_affinity": 1.58}, "bottom": {"ionisation_energy": 6.78, "electron_affinity": 1.58}, "gap": 5.2}}}, "r²SCAN+rVV10_structure": {"about": "Coordinations are Hoppe's effective ones, with their weighted bond lengths. An anion's charge is Bader's, with its hydrogens'. A face's anions are those down to 1.2 Å under its outer layer of cations.", "space_group_within_0.05_A": "P2/m", "its_cut_leaves_two_like_faces": true, "the_crystal": {"coordination": 4.0, "bond_A": 1.882, "bader_charge_e": 2.42, "anions": ["4 N on 4 cations at 1.88 Å, -2.42 e"]}, "layers_of_cations_from_the_top": {"coordination": [3.4, 3.9, 4.0, 4.0, 4.0, 4.0, 3.9, 3.4], "bond_A": [1.831, 1.874, 1.881, 1.882, 1.882, 1.881, 1.874, 1.831], "bader_charge_e": [2.39, 2.42, 2.42, 2.42, 2.42, 2.42, 2.42, 2.39]}, "spacings_between_them_A": [2.498, 2.608, 2.63, 2.634, 2.63, 2.609, 2.498], "their_changes_from_the_crystal's_percent": [-5.3, -1.1, -0.3, -0.1, -0.3, -1.1, -5.3], "each_face's_anions_and_any_foreign_ones_inside": {"top": ["1 N on 3 cations at 1.79 Å, -2.35 e", "1 N on 4 cations at 1.88 Å, -2.42 e"], "bottom": ["1 N on 3 cations at 1.79 Å, -2.35 e", "1 N on 4 cations at 1.88 Å, -2.42 e"]}, "cell_A": [[3.097, 0.0, 0.0], [0.0, 5.274, 0.0], [0.0, 0.0, 32.9]], "fractional_positions": {"N": "0.4960 0.1823 0.7865; 0.9960 0.6844 0.7696; 0.9960 0.3212 0.7091; 0.4961 0.8196 0.6901; 0.4960 0.1845 0.6301; 0.9960 0.6851 0.6100; 0.9960 0.3170 0.5503; 0.4960 0.8167 0.5298; 0.4960 0.1850 0.4702; 0.9960 0.6848 0.4497; 0.9960 0.3167 0.3901; 0.4960 0.8174 0.3699; 0.4960 0.1828 0.3099; 0.9960 0.6813 0.2909; 0.9960 0.3181 0.2304; 0.4960 0.8203 0.2135", "Al": "0.4960 0.8514 0.7813; 0.9960 0.3223 0.7691; 0.9960 0.6725 0.7102; 0.4960 0.1815 0.6884; 0.4960 0.8255 0.6317; 0.9960 0.3234 0.6083; 0.9960 0.6781 0.5518; 0.4960 0.1783 0.5283; 0.4960 0.8235 0.4718; 0.9960 0.3237 0.4482; 0.9960 0.6784 0.3917; 0.4960 0.1764 0.3684; 0.4960 0.8208 0.3116; 0.9960 0.3299 0.2898; 0.9960 0.6802 0.2309; 0.4960 0.1511 0.2187"}}, "run_times": ["a crystal's r²SCAN+rVV10 relaxation in VASP, with steps from PET-MAD (8 atoms): 309 s on 16 vCPUs (AMD EPYC).", "a search of the faces with the learned potential PET-MAD, 3 runs (32 atoms): 81 to 140 s each on 16 vCPUs (AMD EPYC, Intel Xeon).", "a film's r²SCAN+rVV10 relaxation in VASP, with steps from PET-MAD (32 atoms): 408 s on 16 vCPUs (AMD EPYC).", "relaxations with the learned potential PET-MAD (32 atoms): 36 s on 8 vCPUs (Intel Xeon).", "a film's single points in VASP, in r²SCAN+rVV10, r²SCAN, PBEsol and the LDA, with Bader's charges by critic2 (32 atoms): 328 s on 16 vCPUs (Intel Xeon).", "a film's one-shot HSE06 single point in VASP, after one in r²SCAN+rVV10 (32 atoms): 366 s on 16 vCPUs (Intel Xeon).", "a crystal's single points in VASP, in r²SCAN+rVV10, r²SCAN, PBEsol and the LDA, with Bader's charges by critic2, 2 runs (4 to 8 atoms): 163 to 229 s each on 8 vCPUs (AMD EPYC).", "a crystal's one-shot HSE06 single point in VASP, after one in r²SCAN+rVV10, 2 runs (4 to 8 atoms): 73 to 108 s each on 8 vCPUs (AMD EPYC).", "a crystal's single points in VASP, in r²SCAN+rVV10, r²SCAN, PBEsol and the LDA, with Bader's charges by critic2 (8 atoms): 190 s on 16 vCPUs (AMD EPYC).", "a crystal's one-shot HSE06 single point in VASP, after one in r²SCAN+rVV10 (8 atoms): 77 s on 16 vCPUs (Intel Xeon).", "a crystal's r²SCAN+rVV10 relaxation in VASP, with steps from PET-MAD (4 atoms): 162 s on 8 vCPUs (AMD EPYC)."]}